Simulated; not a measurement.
{"formula": "Rb3CaCu2F9", "space_group": "C2", "property": "relaxed structure and formation energy", "method": {"name": "r²SCAN+U (U = 3 eV on Cu)", "program": "dft", "known_error": "On oxides, oxysalts and halides of mono- and divalent Cu in our tests, each left out of the fit of its elements' energies, it missed measured formation enthalpies by 0.02 eV per atom on average. Its competing phases and elements may have used any of our builds. Put on one zero, their energies agreed within 0.13 meV per atom in nine of ten, but about one magnetic run in fifty ended in another state."}, "notes": ["A learned potential took the relaxation's first steps, and DFT finished it. No distortion of lower symmetry was looked for, except any that an order of spins or orbitals brings, so the crystal may be unstable against one.", "The hull is built from a list of measured and predicted phases of these elements, in the same method. Most of those were relaxed by a learned potential and then loosely by DFT, which in a few left the potential's cell as it was.", "The energies of the metals with a U, and of O₂, F₂ and Cl₂, each have a shift that is fitted to measured formation enthalpies.", "A label such as Rb1 counts that element's sites, in the structure's order.", "The formation energy is relative to bcc Rb, fcc Ca, Cu's fitted energy and F₂'s fitted energy.", "Our list of phases has no other structure of this formula, so none was compared.", "Its gap is called direct or indirect in the zone of the magnetic cell, which is twice as large as the crystal's primitive cell and folds its bands.", "In our tests on five chlorides and bromides, the gap in r²SCAN with a U was up to 1.5 eV too narrow. We have tested no fluoride, whose gap may be several eV too narrow.", "r²SCAN+U can choose the wrong magnetic order, or give one to a crystal that really has none.", "With a U, an order of the d orbitals can distort a crystal far more than it really does."], "caution": "Some of these results are doubtful; see the notes after them.", "values": {"formation_energy_eV_per_atom": -2.839, "energy_above_hull_meV_per_atom": 15, "band_gap_eV": 2.91, "gap_is_direct": true, "least_direct_gap_eV": 2.91, "density_g_per_cm3": 4.36, "volume_Å3_per_atom": 15.1, "magnetic_order": "antiferromagnetic", "kind_of_order_is_decided_in_this_method": true, "net_moment_μB_per_formula_unit": 0.0, "dimensions_of_bonding": 3, "is_polar": true, "nearest_neighbours_Å": {"Cu–F": 1.89, "Ca–F": 2.18, "Rb–F": 2.81}, "neighbours": {"Rb1 and Rb2": "12 F at 2.81 to 3.08 Å [RbF₁₂ cuboctahedron]", "Ca": "6 F (2 at 2.18, 2 at 2.22 and 2 at 2.28 Å) [CaF₆ octahedron]", "Cu": "6 F at 1.89 to 2.40 Å [CuF₆ octahedron, uneven bonds]", "F1": "2 Cu at 2.01 Å (174° apart) and 4 Rb (1 at 2.97, 2 at 2.99 and 1 at 3.07 Å)", "F2, F3 and F4": "1 Cu at 1.93 to 2.16 Å, 1 Ca at 2.18 to 2.28 Å and 4 Rb at 2.88 to 3.08 Å", "F5": "2 Cu at 1.89 and 2.40 Å (175° apart) and 4 Rb at 2.81 to 3.05 Å"}, "shortest_distances_of_other_pairs_Å": {"Rb–Cu": 3.58, "Rb–Ca": 3.65}, "lowest_mixture_of_other_formulas": [{"formula": "Rb2CuF4", "space_group": "Cmce", "share_of_atoms": 0.467, "formation_energy_eV_per_atom": -2.571, "structure_is_by_analogy": true}, {"formula": "RbCuF3", "space_group": "I4/mcm", "share_of_atoms": 0.333, "formation_energy_eV_per_atom": -2.406, "structure_is_from": "the Materials Project"}, {"formula": "CaF2", "space_group": "Fm-3m", "share_of_atoms": 0.2, "formation_energy_eV_per_atom": -4.259, "structure_is_from": "the Materials Project"}], "energy_above_that_mixture_meV_per_atom": 15}, "structure": {"cell": {"a": 10.213, "b": 6.044, "c": 7.341, "beta": 91.92}, "sites": [["Rb", "2a", 0, 0, 0], ["Rb", "4c", 0.1682, 0.5146, 0.6754], ["Ca", "2b", 0, 0.0228, 0.5], ["Cu", "4c", 0.1616, 0.5087, 0.1629], ["F", "2a", 0, 0.4919, 0], ["F", "4c", 0.0804, 0.7668, 0.3278], ["F", "4c", 0.0874, 0.2852, 0.3166], ["F", "4c", 0.1803, 0.0123, 0.6782], ["F", "4c", 0.2387, 0.7194, 0.0084]], "relaxed_in": "r²SCAN+U (U = 3 eV on Cu)", "before_relaxation": {"source": "a calculated one from the Alexandria database", "space_group": "P-3m1", "cell": {"a": 6.017, "c": 7.387}, "sites": [["Rb", "1a", 0, 0, 0], ["Rb", "2d", "1/3", "2/3", 0.3272], ["Ca", "1b", 0, 0, 0.5], ["Cu", "2d", "1/3", "2/3", 0.8437], ["F", "3e", 0.5, 0, 0], ["F", "6i", 0.1741, 0.8259, 0.6797]]}}, "notes_on_the_results": {"notes": ["The crystal's relaxation began in space group P-3m1 with 15 atoms in the primitive cell, and didn't keep that symmetry.", "Through its 6 F, Ca shares corners with 6 Cu. Through its 6 F, Cu shares corners with 3 Ca and 3 Cu (Cu–F–Cu 174 to 175°). That count leaves out Rb.", "Occupations of the d shells' natural orbitals, out of 1 for each spin, with U = 3 eV on Cu: Cu, majority 1.00 × 3, 0.99 × 2 and minority 1.00 × 3, 0.99, 0.21.", "The electrons with a U may settle in several states, and this is the lowest that a search found in this cell. The orbitals with a U have less symmetry than the starting structure, and the atoms were free to follow."]}, "run_times": {"relaxation_and_ground_state": ["The learned potential PET-MAD, first guess at the structure, which DFT may not use (15 atoms): 13 s on 4 vCPUs (AMD EPYC).", "r²SCAN+U single point, 13 runs (15 atoms): from 21 s (48 k-points, light settings) to 97 s (4×4×4 k-mesh, spin-polarised) on 4 vCPUs (Intel Xeon), summing to 9.1 min.", "r²SCAN+U single point, 12 runs (spin-polarised): from 9 s (30 atoms, 25 k-points, light settings) to 1.9 min (30 atoms, 90 k-points) on 16 vCPUs, summing to 6.0 min.", "r²SCAN+U search for the lowest filling of the orbitals, 3 runs (spin-polarised, light settings): from 72 s to 3.4 min (both of those: 15 atoms, 18 k-points) on 4 vCPUs (Intel Xeon), summing to 6.2 min.", "r²SCAN+U relaxation, 3 runs (spin-polarised): from 35 s (15 atoms, 4×4×4 k-mesh, 8 steps) to 2.9 min (30 atoms, 90 k-points, 6 steps) on 16 vCPUs (Intel Xeon), summing to 4.2 min.", "r²SCAN+U single point with band energies, 2 runs (30 atoms, 90 k-points, spin-polarised): 1.7 min (bands at 31 k-points) and 2.9 min (bands at 73 k-points) on 16 vCPUs (Intel Xeon).", "Together these used 5.0 vCPU-hours."]}}